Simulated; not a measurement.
{"material": "Sr₀.₅Pb₀.₅SnO₃/SrZrO₃ on SrZrO₃(001)", "family": "junctions of perovskite oxides", "design": {"substrate": "SrZrO3", "face": "001", "first": "Sr0.5Pb0.5SnO3", "second": "SrZrO3"}, "junction": "Sr₀.₅Pb₀.₅SnO₃/SrZrO₃ on SrZrO₃(001)", "structure": "perovskite", "substrate": "SrZrO₃", "face": "(001)", "method": {"program": "dft", "version": "0.2.0 for most permittivities and relaxations of superlattices", "settings": "PAW at 520 eV. Each layer is relaxed in r²SCAN as a strained bulk crystal. Its band edges are those of a dielectric-dependent hybrid, which is PBE0 with its share of exact exchange set once to the inverse of the layer's electronic permittivity in r²SCAN. r²SCAN adds the shifts from a finer k-mesh and from spin–orbit coupling. The potentials at the atoms of an r²SCAN superlattice line up the two layers, whose middles are held while the interfaces relax, and the barriers are the mean of its two interfaces'."}, "check_against_measurements": {"summary": "The barrier for holes was compared with five measured junctions (Schafranek et al., 2011; Treske et al., 2015; Baniecki et al., 2017; Kim et al., 2019; Hoffmann et al., 2026), which are too few for a verdict. Two of the five are photoemission values that their authors think 0.3 and 0.4 eV too small, and two more junctions were left out since laboratories disagree. Its mean error was 0.58 eV in a value, more than the measured values' mean size of 0.34 eV, and 0.43 eV in a change between two junctions, which beats predicting no change (0.73 eV) only through one of the five. Two barriers calculated as 1.1 eV were measured as 0.16 and 0.30 eV, and one calculated as −0.54 eV as 0.15 eV. HSE06, which hadn't been chosen beforehand, did better on the same five, with 0.37 eV in a value and 0.16 eV in a change. The barrier for electrons did worse than predicting no change, with a mean error of 1.2 eV on six junctions, whose values were derived from valence offsets and gaps, or from tunnelling fits that their authors call underestimates (Kim et al., 2017 and 2019; Cho et al., 2021). Alloys and the gaps are unchecked.", "properties": {"barrier for holes": {"bar": "missed, with too few cases, an error in a change of 0.43 eV, against a bar of 0.35 and 0.73 for predicting no change, and an error in a value of 0.58 eV, against a bar of 0.17", "least_change_taken_as_resolved": "0.75 eV"}}, "failed": {"barrier for electrons": "an error in a change of 0.83 eV, against a bar of 0.13 and 0.27 for predicting no change"}}, "warnings": "An alloy is one small ordered cell, the interfaces are undoped, and the atoms don't vibrate. Whether a layer could be grown, or would relax its strain, separate or take another structure, is untested. Each bulk layer keeps a centre of inversion, so a ferroelectric is calculated unpolarised. The superlattice's free planes can polarise. In five junctions with a titanate, barring their moves in the plane changed the r²SCAN line-up by up to 0.05 eV. Relaxed in the DFT code's r²SCAN, eleven alloys' lattice constants lay from 0.1% below to 0.8% above the interpolated ones, so an alloy's strains can be out by that much. Two B cations in equal amounts are in rock-salt order, whose gap may be far from a random alloy's. The layers share an AO plane at one interface and a BO₂ plane at the other, and the barriers are the mean of the two. Those planes leave no charge even where the cations' valences differ, so any electron gas is left out.", "definitions": "The barrier for electrons is the second layer's conduction edge less the first's, and that for holes is the first's valence edge less the second's. Of the four methods, the last is the result, and the only one that the check against measurements speaks of. The substrate only sets the lattice in the plane. Strain is positive under tension, against a lattice that in an alloy is interpolated linearly between calculated ones.", "barriers_from_the_first_layer_into_the_second_eV": {"r²SCAN": {"electrons": 1.592, "holes": 0.577}, "HSE06": {"electrons": 1.775, "holes": 0.735}, "dielectric-dependent hybrid": {"electrons": 1.874, "holes": 0.881}, "that hybrid with spin–orbit coupling": {"electrons": 1.879, "holes": 0.883}}, "calculated_alignment": "straddling (type I)", "layers": [{"material": "Sr₀.₅Pb₀.₅SnO₃", "is_an_ordered_model_of_an_alloy": true, "strains_along_the_cell_vectors_in_the_plane_percent": [1.24, 1.24], "principal_strains_in_the_plane_percent": [1.24, 1.24], "strain_along_the_growth_percent": -1.13, "mean_bonds_A": {"Sn–O": 2.073}, "mean_B_O_B_angles_degrees": {"in the plane": 160.5, "across the plane": 156.8}, "electronic_permittivity_r2scan": 4.75, "share_of_exact_exchange": 0.21, "orbitals_of_the_edges_r2scan": {"valence": {"O 2p": 0.762, "Sn 5p": 0.007, "Pb 6s": 0.222}, "conduction": {"O 2s": 0.145, "O 2p": 0.267, "Sn 5s": 0.53, "Sr 5s": 0.016, "Pb 6s": 0.038}}, "gap_eV": {"r²SCAN": 2.113, "HSE06": 2.792, "dielectric-dependent hybrid": 3.177, "that hybrid with spin–orbit coupling": 3.164}, "structure_before_relaxing_A": {"symbols": ["O", "O", "O", "O", "O", "O", "O", "O", "O", "O", "O", "O", "Sn", "Sn", "Sn", "Sn", "Sr", "Pb", "Sr", "Pb"], "cell": [[5.812, 0.0, 0.0], [0.0, 5.812, 0.0], [0.0, 0.0, 8.059344]], "positions": [[1.3077, 1.5983, -0.201484], [4.2137, 1.3077, 0.201484], [1.5983, 4.5043, -0.201484], [4.5043, 4.2137, 0.201484], [0.2906, 0.0, 2.014836], [2.6154, 2.906, 2.014836], [1.3077, 1.5983, 4.231156], [4.2137, 1.3077, 3.828189], [1.5983, 4.5043, 4.231156], [4.5043, 4.2137, 3.828189], [-0.2906, 0.0, 6.044508], [3.1966, 2.906, 6.044508], [0.0, 0.0, 0.0], [2.906, 2.906, 0.0], [0.0, 0.0, 4.029672], [2.906, 2.906, 4.029672], [2.906, 0.0, 2.014836], [0.0, 2.906, 2.014836], [2.906, 0.0, 6.044508], [0.0, 2.906, 6.044508]]}, "structure_after_relaxing_A": {"symbols": ["O", "O", "O", "O", "O", "O", "O", "O", "O", "O", "O", "O", "Sn", "Sn", "Sn", "Sn", "Sr", "Pb", "Sr", "Pb"], "cell": [[5.812, 0.0, 0.0], [0.0, 5.812, 0.0], [0.0, 0.0, 8.027473]], "positions": [[1.356267, 1.54919, 7.703331], [4.219046, 1.317065, 0.297952], [1.592954, 4.494935, 7.729521], [4.455733, 4.26281, 0.324142], [0.417791, 0.045931, 2.006868], [2.508239, 2.969305, 2.006868], [1.356267, 1.54919, 4.337879], [4.219046, 1.317065, 3.715784], [1.592954, 4.494935, 4.311689], [4.455733, 4.26281, 3.689594], [5.394209, -0.045931, 6.020605], [3.303761, 2.842695, 6.020605], [-0.0, 0.0, 0.0], [2.906, 2.906, 0.0], [-0.0, 0.0, 4.013737], [2.906, 2.906, 4.013737], [2.92847, -0.114531, 2.006868], [-0.090574, 2.829812, 2.006868], [2.88353, 0.114531, 6.020605], [0.090574, 2.982188, 6.020605]]}}, {"material": "SrZrO₃", "is_an_ordered_model_of_an_alloy": false, "strains_along_the_cell_vectors_in_the_plane_percent": [0.0, 0.0], "principal_strains_in_the_plane_percent": [0.0, 0.0], "strain_along_the_growth_percent": -0.1, "mean_bonds_A": {"Zr–O": 2.1}, "mean_B_O_B_angles_degrees": {"in the plane": 156.2, "across the plane": 155.5}, "electronic_permittivity_r2scan": 4.25, "share_of_exact_exchange": 0.236, "orbitals_of_the_edges_r2scan": {"valence": {"O 2p": 0.979, "Sr 5s": 0.009}, "conduction": {"O 2p": 0.024, "Zr 4d": 0.976}}, "gap_eV": {"r²SCAN": 4.283, "HSE06": 5.302, "dielectric-dependent hybrid": 5.932, "that hybrid with spin–orbit coupling": 5.925}, "structure_before_relaxing_A": {"symbols": ["O", "O", "O", "O", "O", "O", "O", "O", "O", "O", "O", "O", "Zr", "Zr", "Zr", "Zr", "Sr", "Sr", "Sr", "Sr"], "cell": [[5.812, 0.0, 0.0], [0.0, 5.812, 0.0], [0.0, 0.0, 8.22]], "positions": [[1.3077, 1.5983, -0.205485], [4.2137, 1.3077, 0.205485], [1.5983, 4.5043, -0.205485], [4.5043, 4.2137, 0.205485], [0.290621, 0.0, 2.055], [2.615379, 2.906, 2.055], [1.3077, 1.5983, 4.315485], [4.2137, 1.3077, 3.904515], [1.5983, 4.5043, 4.315485], [4.5043, 4.2137, 3.904515], [-0.290621, 0.0, 6.165], [3.196621, 2.906, 6.165], [0.0, 0.0, 0.0], [2.906, 2.906, 0.0], [0.0, 0.0, 4.11], [2.906, 2.906, 4.11], [2.906, 0.0, 2.055], [0.0, 2.906, 2.055], [2.906, 0.0, 6.165], [0.0, 2.906, 6.165]]}, "structure_after_relaxing_A": {"symbols": ["O", "O", "O", "O", "O", "O", "O", "O", "O", "O", "O", "O", "Zr", "Zr", "Zr", "Zr", "Sr", "Sr", "Sr", "Sr"], "cell": [[5.812, 0.0, 0.0], [0.0, 5.812, 0.0], [0.0, 0.0, 8.211578]], "positions": [[1.249176, 1.657868, 7.889033], [4.155176, 1.248132, 0.322545], [1.656824, 4.563868, 7.889033], [4.562824, 4.154132, 0.322545], [0.433001, 0.10454, 2.052894], [2.472999, 3.01054, 2.052894], [1.249176, 1.657868, 4.428333], [4.155176, 1.248132, 3.783244], [1.656824, 4.563868, 4.428333], [4.562824, 4.154132, 3.783244], [5.378999, -0.10454, 6.158683], [3.339001, 2.80146, 6.158683], [0.0, 0.0, 0.0], [2.906, 2.906, 0.0], [0.0, 0.0, 4.105789], [2.906, 2.906, 4.105789], [2.941757, -0.168638, 2.052894], [-0.035757, 2.737362, 2.052894], [2.870243, 0.168638, 6.158683], [0.035757, 3.074638, 6.158683]]}}], "superlattice": {"thicknesses_A": {"Sr₀.₅Pb₀.₅SnO₃": 22.1, "SrZrO₃": 26.7}, "atoms_held": [1, 3, 6, 8, 11, 14, 17, 20, 23, 26, 29, 31, 34, 36, 39, 42, 45, 48, 51, 53, 56, 59, 63, 66, 70, 73, 76, 79, 82, 85, 89, 92, 95, 98, 102, 105, 108, 111, 115, 118], "structure_before_relaxing_A": {"symbols": ["O", "O", "O", "O", "O", "O", "O", "O", "O", "O", "O", "O", "O", "O", "O", "O", "O", "O", "O", "O", "O", "O", "O", "O", "O", "O", "O", "O", "O", "O", "O", "O", "O", "Sn", "Sn", "Sn", "Sn", "Sn", "Sn", "Sn", "Sn", "Sn", "Sn", "Sn", "Sr", "Sr", "Sr", "Pb", "Pb", "Pb", "Sr", "Sr", "Pb", "Pb", "Pb", "O", "O", "O", "O", "O", "O", "O", "O", "O", "O", "O", "O", "O", "O", "O", "O", "O", "O", "O", "O", "O", "O", "O", "O", "O", "O", "O", "O", "O", "O", "O", "O", "O", "O", "O", "O", "O", "O", "O", "Zr", "Zr", "Zr", "Zr", "Zr", "Zr", "Zr", "Zr", "Zr", "Zr", "Zr", "Zr", "Zr", "Sr", "Sr", "Sr", "Sr", "Sr", "Sr", "Sr", "Sr", "Sr", "Sr", "Sr", "Sr", "Sr"], "cell": [[5.812, 0.0, 0.0], [0.0, 5.812, 0.0], [0.0, 0.0, 48.763179]], "positions": [[1.356267, 1.54919, 48.439037], [1.356267, 1.54919, 7.703331], [1.356267, 1.54919, 15.730804], [4.219046, 1.317065, 8.325425], [4.219046, 1.317065, 16.352898], [1.592954, 4.494935, 48.465227], [1.592954, 4.494935, 7.729521], [1.592954, 4.494935, 15.756994], [4.455733, 4.26281, 8.351615], [4.455733, 4.26281, 16.379088], [0.417791, 0.045931, 2.006868], [0.417791, 0.045931, 10.034341], [0.417791, 0.045931, 18.061814], [2.508239, 2.969305, 2.006868], [2.508239, 2.969305, 10.034341], [2.508239, 2.969305, 18.061814], [1.356267, 1.54919, 4.337879], [1.356267, 1.54919, 12.365352], [1.356267, 1.54919, 20.392825], [4.219046, 1.317065, 3.715784], [4.219046, 1.317065, 11.743257], [4.219046, 1.317065, 19.77073], [1.592954, 4.494935, 4.311689], [1.592954, 4.494935, 12.339162], [1.592954, 4.494935, 20.366635], [4.455733, 4.26281, 3.689594], [4.455733, 4.26281, 11.717067], [4.455733, 4.26281, 19.74454], [5.394209, 5.766069, 6.020605], [5.394209, 5.766069, 14.048078], [3.303761, 2.842695, 6.020605], [3.303761, 2.842695, 14.048078], [3.303761, 2.842695, 22.075551], [0.0, 0.0, -0.0], [0.0, 0.0, 8.027473], [0.0, 0.0, 16.054946], [2.906, 2.906, 8.027473], [2.906, 2.906, 16.054946], [0.0, 0.0, 4.013737], [0.0, 0.0, 12.04121], [0.0, 0.0, 20.068683], [2.906, 2.906, 4.013737], [2.906, 2.906, 12.04121], [2.906, 2.906, 20.068683], [2.92847, 5.697469, 2.006868], [2.92847, 5.697469, 10.034341], [2.92847, 5.697469, 18.061814], [5.721426, 2.829812, 2.006868], [5.721426, 2.829812, 10.034341], [5.721426, 2.829812, 18.061814], [2.88353, 0.114531, 6.020605], [2.88353, 0.114531, 14.048078], [0.090574, 2.982188, 6.020605], [0.090574, 2.982188, 14.048078], [0.090574, 2.982188, 22.075551], [1.249176, 1.657868, 23.805901], [1.249176, 1.657868, 32.017479], [1.249176, 1.657868, 40.229057], [4.155176, 1.248132, 24.450991], [4.155176, 1.248132, 32.662569], [4.155176, 1.248132, 40.874147], [4.155176, 1.248132, 0.322545], [1.656824, 4.563868, 23.805901], [1.656824, 4.563868, 32.017479], [1.656824, 4.563868, 40.229057], [4.562824, 4.154132, 24.450991], [4.562824, 4.154132, 32.662569], [4.562824, 4.154132, 40.874147], [4.562824, 4.154132, 0.322545], [0.433001, 0.10454, 26.18134], [0.433001, 0.10454, 34.392918], [0.433001, 0.10454, 42.604496], [2.472999, 3.01054, 26.18134], [2.472999, 3.01054, 34.392918], [2.472999, 3.01054, 42.604496], [1.249176, 1.657868, 28.556779], [1.249176, 1.657868, 36.768357], [1.249176, 1.657868, 44.979935], [4.155176, 1.248132, 27.91169], [4.155176, 1.248132, 36.123268], [4.155176, 1.248132, 44.334846], [1.656824, 4.563868, 28.556779], [1.656824, 4.563868, 36.768357], [1.656824, 4.563868, 44.979935], [4.562824, 4.154132, 27.91169], [4.562824, 4.154132, 36.123268], [4.562824, 4.154132, 44.334846], [5.378999, 5.70746, 22.075551], [5.378999, 5.70746, 30.287129], [5.378999, 5.70746, 38.498707], [5.378999, 5.70746, 46.710285], [3.339001, 2.80146, 30.287129], [3.339001, 2.80146, 38.498707], [3.339001, 2.80146, 46.710285], [0.0, 0.0, 24.128446], [0.0, 0.0, 32.340024], [0.0, 0.0, 40.551602], [2.906, 2.906, 24.128446], [2.906, 2.906, 32.340024], [2.906, 2.906, 40.551602], [2.906, 2.906, 0.0], [0.0, 0.0, 28.234235], [0.0, 0.0, 36.445813], [0.0, 0.0, 44.657391], [2.906, 2.906, 28.234235], [2.906, 2.906, 36.445813], [2.906, 2.906, 44.657391], [2.941757, 5.643362, 26.18134], [2.941757, 5.643362, 34.392918], [2.941757, 5.643362, 42.604496], [5.776243, 2.737362, 26.18134], [5.776243, 2.737362, 34.392918], [5.776243, 2.737362, 42.604496], [2.870243, 0.168638, 22.075551], [2.870243, 0.168638, 30.287129], [2.870243, 0.168638, 38.498707], [2.870243, 0.168638, 46.710285], [0.035757, 3.074638, 30.287129], [0.035757, 3.074638, 38.498707], [0.035757, 3.074638, 46.710285]]}, "structure_after_relaxing_A": {"symbols": ["O", "O", "O", "O", "O", "O", "O", "O", "O", "O", "O", "O", "O", "O", "O", "O", "O", "O", "O", "O", "O", "O", "O", "O", "O", "O", "O", "O", "O", "O", "O", "O", "O", "Sn", "Sn", "Sn", "Sn", "Sn", "Sn", "Sn", "Sn", "Sn", "Sn", "Sn", "Sr", "Sr", "Sr", "Pb", "Pb", "Pb", "Sr", "Sr", "Pb", "Pb", "Pb", "O", "O", "O", "O", "O", "O", "O", "O", "O", "O", "O", "O", "O", "O", "O", "O", "O", "O", "O", "O", "O", "O", "O", "O", "O", "O", "O", "O", "O", "O", "O", "O", "O", "O", "O", "O", "O", "O", "O", "Zr", "Zr", "Zr", "Zr", "Zr", "Zr", "Zr", "Zr", "Zr", "Zr", "Zr", "Zr", "Zr", "Sr", "Sr", "Sr", "Sr", "Sr", "Sr", "Sr", "Sr", "Sr", "Sr", "Sr", "Sr", "Sr"], "cell": [[5.812, 0.0, 0.0], [0.0, 5.812, 0.0], [0.0, 0.0, 48.763179]], "positions": [[1.315114, 1.559115, 48.403537], [1.356267, 1.54919, 7.703331], [1.35392, 1.55098, 15.729252], [4.219046, 1.317065, 8.325425], [4.223402, 1.32168, 16.351671], [1.583935, 4.505761, 48.428466], [1.592954, 4.494935, 7.729521], [1.594203, 4.497118, 15.757229], [4.455733, 4.26281, 8.351615], [4.451672, 4.26682, 16.377483], [0.426558, -0.015292, 2.000114], [0.417791, 0.045931, 10.034341], [0.419176, 0.081369, 18.058271], [2.563525, 2.968214, 2.024184], [2.508239, 2.969305, 10.034341], [2.50275, 2.95968, 18.058953], [1.364277, 1.544958, 4.344132], [1.356267, 1.54919, 12.365352], [1.350094, 1.554591, 20.394915], [4.226932, 1.317214, 3.713536], [4.219046, 1.317065, 11.743257], [4.228516, 1.329889, 19.754233], [1.596406, 4.497621, 4.323675], [1.592954, 4.494935, 12.339162], [1.608008, 4.513499, 20.353817], [4.468708, 4.259592, 3.683704], [4.455733, 4.26281, 11.717067], [4.444296, 4.27527, 19.741451], [5.393825, 5.751492, 6.01947], [5.394209, 5.766069, 14.048078], [3.310884, 2.845621, 6.023042], [3.303761, 2.842695, 14.048078], [3.253192, 2.828332, 22.072289], [-0.002545, 0.007436, -0.027687], [0.0, 0.0, 8.027473], [-7.1e-05, -0.00556, 16.052747], [2.906, 2.906, 8.027473], [2.905592, 2.90755, 16.054256], [0.009904, 0.010839, 4.009368], [0.0, 0.0, 12.04121], [-0.003652, -0.022612, 20.062205], [2.903568, 2.906201, 4.023146], [2.906, 2.906, 12.04121], [2.910127, 2.913745, 20.063468], [2.9397, 5.702113, 2.007298], [2.92847, 5.697469, 10.034341], [2.928693, 5.698407, 18.05847], [5.70279, 2.895593, 2.012666], [5.721426, 2.829812, 10.034341], [5.720979, 2.786265, 18.054407], [2.885165, 0.117252, 6.025301], [2.88353, 0.114531, 14.048078], [0.090477, 3.000009, 6.022413], [0.090574, 2.982188, 14.048078], [0.085228, 2.82544, 22.059413], [1.240059, 1.684034, 23.864041], [1.249176, 1.657868, 32.017479], [1.247168, 1.657184, 40.229062], [4.166358, 1.26637, 24.444479], [4.155176, 1.248132, 32.662569], [4.151709, 1.244955, 40.872651], [4.20873, 1.277859, 0.246307], [1.712641, 4.624543, 23.884839], [1.656824, 4.563868, 32.017479], [1.656601, 4.564491, 40.230276], [4.547289, 4.186758, 24.492487], [4.562824, 4.154132, 32.662569], [4.563435, 4.151076, 40.873447], [4.508454, 4.222297, 0.253476], [0.424773, 0.117759, 26.181504], [0.433001, 0.10454, 34.392918], [0.424724, 0.105451, 42.607766], [2.4802, 2.997027, 26.185657], [2.472999, 3.01054, 34.392918], [2.472582, 3.00822, 42.599325], [1.251368, 1.656066, 28.558166], [1.249176, 1.657868, 36.768357], [1.233815, 1.667273, 44.96738], [4.156592, 1.245209, 27.921349], [4.155176, 1.248132, 36.123268], [4.143058, 1.238979, 44.344929], [1.660519, 4.564002, 28.553334], [1.656824, 4.563868, 36.768357], [1.660315, 4.569716, 44.95891], [4.569382, 4.148621, 27.914739], [4.562824, 4.154132, 36.123268], [4.562238, 4.148787, 44.344099], [5.427899, 5.882798, 22.069036], [5.380071, 5.705559, 30.28793], [5.378999, 5.70746, 38.498707], [5.396352, 5.715419, 46.714542], [3.339927, 2.802109, 30.289047], [3.339001, 2.80146, 38.498707], [3.316399, 2.821702, 46.699801], [0.009675, -0.039993, 24.138564], [0.0, 0.0, 32.340024], [-0.002133, -0.000721, 40.552218], [2.919798, 2.908011, 24.145885], [2.906, 2.906, 32.340024], [2.90556, 2.904832, 40.548856], [2.882927, 2.89619, -0.032406], [-0.000264, -0.002519, 28.237395], [0.0, 0.0, 36.445813], [-0.001487, -0.005038, 44.660483], [2.910321, 2.906192, 28.237666], [2.906, 2.906, 36.445813], [2.89594, 2.898893, 44.647833], [2.939471, 5.650134, 26.177877], [2.941757, 5.643362, 34.392918], [2.936674, 5.63967, 42.605434], [5.783958, 2.718846, 26.182818], [5.776243, 2.737362, 34.392918], [5.77452, 2.735006, 42.608179], [2.888864, 0.116693, 22.061397], [2.870887, 0.169205, 30.286524], [2.870243, 0.168638, 38.498707], [2.870906, 0.136951, 46.7097], [0.03641, 3.073083, 30.286546], [0.035757, 3.074638, 38.498707], [0.016056, 3.055, 46.721625]]}}, "run_times": ["r²SCAN relaxation of a strained layer in the DFT code, 4 runs (20 atoms): 39 to 67 s each on 16 vCPUs (AMD EPYC, Intel Xeon).", "r²SCAN bands and permittivity of a strained layer in the DFT code, 2 runs (20 atoms): 98 to 138 s each on 16 vCPUs (Intel Xeon).", "r²SCAN, HSE06, dielectric-dependent hybrid and spin–orbit levels of a strained layer in the DFT code, 2 runs (20 atoms): 157 to 235 s each on 16 vCPUs (AMD EPYC, Intel Xeon).", "r²SCAN relaxation of the superlattice (120 atoms): 223 s on 16 vCPUs (AMD EPYC)."]}